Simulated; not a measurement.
{"formula": "Na2Cu2USe4", "space_group": "C2/m", "property": "refractive index and optical absorption", "method": {"name": "r²SCAN by independent particles, moved to HSE06's gap, without excitons, local fields, phonons or spin–orbit coupling", "program": "dft", "known_error": "We have no test on magnets, and in our tests on 54 other crystals with direct gaps over 1.2 eV, it missed the refractive index measured below the gap by 3% on average."}, "notes": ["Spin–orbit coupling, which is left out, splits a partly filled f shell, and may change the gap and this spectrum markedly.", "The onsets share the error of HSE06's gap. We have no test on such magnets, and in our tests on four magnetic dioxides of actinides HSE06 missed the measured gap by 0.3 eV on average.", "The remaining notes are on the crystal's structure and ground state.", "A partly filled 5f shell has several states in r²SCAN, and a calculation can end in one that is up to 0.1 eV per atom above the lowest, with another gap and another ranking of the magnetic orders.", "The ground state's moments on uranium are the spins alone, without the orbital moments that spin–orbit coupling brings. The real moments on uranium, and their order, may be quite different, or they may vanish.", "r²SCAN puts the filled 5f levels of uranium too high and the empty ones too low, so the real gap may be much wider than r²SCAN's.", "r²SCAN can choose the wrong magnetic order, or give one to a crystal that really has none."], "caution": "Some of these results are doubtful; see the notes after them.", "values": {"refractive_index_at_long_wavelengths": 2.57, "electronic_permittivity": 6.61, "refractive_index_at_589_nm": 3.02, "refractive_index_at_589_nm_by_polarisation": {"perpendicular to the ab plane": 2.57, "along a": 3.05, "along b": 3.39}, "birefringence_at_long_wavelengths": 0.271, "birefringence_at_589_nm": 0.818, "abbe_number": null, "onset_of_direct_absorption_at_1_per_μm_eV": 2.18, "onset_above_band_gap_eV": 0.45, "onset_of_direct_absorption_at_10_per_μm_eV": 2.28, "direct_absorption_at_589_nm_per_μm": 0.24, "efficiency_of_an_ideal_solar_cell_0.5_μm_thick_by_direct_absorption_percent": 16.6}, "structure": {"cell": {"a": 14.559, "b": 4.025, "c": 7.553, "beta": 113.47}, "sites": [["Na", "4i", 0.1326, 0, 0.5678], ["Cu", "4i", 0.3138, 0, 0.0059], ["U", "2a", 0, 0, 0], ["Se", "4i", 0.2106, 0, 0.2045], ["Se", "4i", 0.4845, 0, 0.2539]], "relaxed_in": "r²SCAN", "starting_structure": "a calculated one, made by putting other elements into a structure from the Materials Project or the Crystallography Open Database and relaxing it with the learned potential PET-OMat"}, "ground_state": {"method": "r²SCAN", "program": "dft", "energy_above_hull_meV_per_atom": 3, "magnetic_order": "antiferromagnetic"}, "notes_on_the_results": {"notes": ["Every transition is moved up by 1.19 eV, which makes the least direct gap 1.74 eV, as in HSE06. That is also its band gap.", "The transition across r²SCAN's least direct gap is forbidden or nearly so: its Kane energy 2|p|²/m is under 0.01 eV. The first transition at that point whose mean Kane energy is 1 eV or more lies 2.60 eV higher.", "Direct absorption that is under 1 per μm, but can still matter in a thick piece, begins at the least direct gap of 1.74 eV.", "Some polarisation reaches 1 per μm at 2.15 eV, and at 2.52 eV all of them do, a spread of 0.36 eV. The first polarisation lies along b and the last perpendicular to the ab plane, 90° apart.", "Up to 9 eV, the mean ε₂, smoothed by 0.1 eV, has peaks of 3.1 at 2.4 eV, 6.3 at 4.8 eV and 7.6 at 7.7 eV.", "Light of 589 nm lies above the direct gap, so the index there is the real part of a complex one, which we haven't tested and which can change fast with the wavelength. The mean index rises by 0.1178 from 656 to 486 nm, for an Abbe number of 17.2, which doesn't count, since the crystal absorbs at or near those wavelengths.", "Sunlight (AM1.5G) offers 21.5 mA/cm² above the band gap of 1.74 eV, of which a film 500 nm thick on a mirror, with no reflection at its front, absorbs 12.6. With only the radiative loss of a perfect absorber with that gap, a film's efficiency would be 16.6%. That is as uncertain as the absorption near the edge.", "The shift exceeds the gap that it corrects, so the strength of the absorption near the edge is uncertain. Where that absorption is strong, the index is uncertain too, even at long wavelengths. In a magnet one shift for all transitions is crude, and those within an ion's own shell, which colour many such crystals, are missing. With uranium, spin–orbit coupling could lower the edge by anything from almost nothing to about 1.2 eV, and no value from this spectrum is corrected for that. If p, d or f levels of uranium form a band edge, spin–orbit coupling mixes them, which can brighten a weak or forbidden transition, though not one that parity forbids, and can shrink the spread between polarisations. r²SCAN misplaces the f levels of uranium, so the transitions from or to them are unreliable."]}, "run_times": {"this_property": ["HSE06 single point with band energies (18 atoms, 24 k-points, bands at 3 k-points, spin-polarised): 22 min on 16 vCPUs (AMD EPYC).", "HSE06 single point with band energies (18 atoms, 24 k-points, bands at 3 k-points, spin-polarised): 57 min on 32 vCPUs (Intel Xeon).", "PBEsol+U single point, 2 runs (18 atoms, 12 k-points, spin-polarised): 77 to 88 s each on 4 vCPUs (Intel Xeon).", "PBEsol+U single point (18 atoms, 12 k-points, spin-polarised): 44 s on 16 vCPUs (AMD EPYC).", "PBEsol+U search for the lowest filling of the orbitals (18 atoms, 12 k-points, spin-polarised, light settings): 19 min on 4 vCPUs (Intel Xeon).", "HSE06 single point with band energies, with its SCF unconverged (18 atoms, 24 k-points, bands at 3 k-points, spin-polarised): 6.5 min on 32 vCPUs (Intel Xeon).", "r²SCAN single point with independent-particle optics, 2 runs (18 atoms, 120 k-points, spin-polarised): 60 s (1 k-point for the optics, 51 empty bands) and 44 min (100 empty bands, k·p interpolation between the k-points) on 16 vCPUs (AMD EPYC).", "Together these used 54 vCPU-hours."]}}